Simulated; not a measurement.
{"formula": "CrCoIr3", "space_group": "P-1", "property": "orbital make-up of the electronic states", "method": {"name": "r²SCAN, with Löwdin's projections of the states", "program": "our DFT code", "known_error": "In our tests on 61 crystals, our DFT code and VASP agreed within 0.05 eV on a centre and 1 point on a share nine times in ten, but another choice of orbitals often changes a share by 10 to 60% of itself, and typically moves a centre by 0.1 eV, or by 0.3 for an early metal's d and 0.7 for a metal's p."}, "notes": ["Our DFT code projects the states on free atoms' orbitals, made orthogonal by Löwdin's method, and our own script averages over energy, so counts and shares are approximate.", "A shell's centre is the mean energy of the middle 80% of its filled states, over all its element's atoms, and its marks are the means around their 10% and 90% points. Its count includes its share of the bonds, so a formally empty shell has one too.", "Energies are from the Fermi level, and states are counted down to −12 eV, or −17 for Cr 3d. A shell may have gaps between its marks, so its centre is a mean and needn't be a level. Weight in a distant band can pull a mark far out, and the centre too.", "Densities of states are of both spins, and are converged to about 5%, except beside narrow peaks and in dips. Those at the Fermi level are averaged over about 0.1 eV, so beside a steep edge they take in its tail.", "The rest of the states lies in shells that aren't named, such as most elements' outer s, or in no orbital, as between the atoms. Most metals' empty p shells aren't projected on, so their neighbours' counts and shares take in part of that weight.", "These states are calculated without spin–orbit coupling, which would split Ir 5d.", "The remaining notes are on the crystal's structure and ground state.", "r²SCAN puts the magnetic metals Cr, Fe and Co too low in energy beside many of their compounds, so one that has been made can seem unstable, most of all where that element is among its competing phases.", "r²SCAN can give a metal moments that are too large, or that the real one lacks, and can choose the wrong order."], "structure": {"cell": {"a": 4.62, "b": 5.05, "c": 6.303, "alpha": 103.49, "beta": 110.87, "gamma": 90.62}, "sites": [["Cr", "2i", 0.1884, 0.4508, 0.2053], ["Co", "2i", 0.3818, 0.8563, 0.5964], ["Ir", "2i", 0.0191, 0.957, 0.2034], ["Ir", "2i", 0.2215, 0.3538, 0.5997], ["Ir", "2i", 0.4162, 0.7462, 1.0013]], "relaxed_in": "r²SCAN", "starting_structure": "a calculated one from the Alexandria database"}, "values": {"filled_shells": {"Cr 3d": {"electrons_per_atom": 5.0, "centre_eV": -2.34, "lower_mark_eV": -5.6, "upper_mark_eV": -0.5}, "Co 3d": {"electrons_per_atom": 7.7, "centre_eV": -2.65, "lower_mark_eV": -5.1, "upper_mark_eV": -0.7}, "Ir 5d": {"electrons_per_atom": 7.9, "centre_eV": -3.88, "lower_mark_eV": -6.5, "upper_mark_eV": -1.0}}, "states_at_the_fermi_level_per_eV_per_atom": 0.72, "mean_states_per_eV_per_atom_in_ranges_from_the_fermi_level": {"−1.5 to 0 eV": 1.08, "−0.3 to 0 eV": 0.77, "0 to 0.3 eV": 0.83, "0 to 1.5 eV": 0.97}, "shares_at_the_fermi_level_percent": {"Ir 5d": 50, "Co 3d": 22, "Cr 3d": 19, "the rest": 9}, "states_at_the_fermi_level_per_eV_per_atom_of_its_element": {"Cr 3d": 0.68, "Co 3d": 0.79, "Ir 5d": 0.6}}, "ground_state": {"method": "r²SCAN", "program": "our DFT code", "energy_above_hull_meV_per_atom": 122, "magnetic_order": "antiferromagnetic"}, "notes_on_the_results": {"notes": ["Within 1.5 eV of the Fermi level the density of states, per eV and atom and averaged over about 0.1 eV, is highest (1.31) at −1.05 eV. Within 1.5 eV of the Fermi level it is lowest (0.68) at +1.45 eV."]}, "run_times": {"this_property": ["Our DFT code, r²SCAN single point with density of states (20 atoms, 192 k-points, 1,260-point k-mesh for the density of states, spin-polarised): 17 min on 16 vCPUs (Intel Xeon)."]}}